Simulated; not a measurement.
{"formula": "CuInS2", "space_group": "I-42d", "property": "the electronic and static permittivities, Born charges and optical vibrations at Γ", "method": {"name": "the dielectric response, starting from the crystal as relaxed in revPBE+D3", "program": "our DFT code", "as_run": ["Our DFT code calculated the response to a field and the vibrations at Γ by perturbation theory in revPBE+D3, for the relaxed crystal. The k-mesh may be coarse for the vibrations. It wasn't refined further, since a small error in their forces would change the static permittivity by under 4%."], "in_general": "Perturbation theory gives the electronic permittivity and, except in most magnets, the Born charges. Where it can't take the ground state's functional, another stands in. Harmonic vibrations give the ions' part. Against measurements, r²SCAN's electronic permittivity was typically 5% off (HSE06's 2%), at worst 31% high or 66% low, and the top frequency 3%. Across 120 crystals, r²SCAN's static permittivity was typically 4% off below 20, and 21% above. Our DFT code gives the electrons' response and force constants. A repeat uses VASP. Our own scripts take slopes where runs give only forces or Berry phases, impose symmetry and sum rules, find the modes, and apply Gonze and Lee's formulas.", "caveats": ["In our tests r²SCAN's ε∞ was 7% above measurement in GaAs, but 29% in Cu₂O, whose band edge has d states."]}, "notes": ["Our DFT code calculated the response to a field and the vibrations at Γ by perturbation theory in revPBE+D3, for the relaxed crystal. The k-mesh may be coarse for the vibrations. It wasn't refined further, since a small error in their forces would change the static permittivity by under 4%."], "caution": "Some of these results are doubtful; see the notes after them.", "values": {"electronic_permittivity": null, "static_permittivity": null, "refractive_index": null, "birefringence": null, "lowest_optical_vibration_at_Γ_in_cm⁻¹": null, "highest_vibration_at_Γ_without_the_longitudinal_shift_in_cm⁻¹": null, "highest_vibration_at_Γ_with_the_longitudinal_shift_in_cm⁻¹": null}, "structure": {"cell": {"a": 5.481, "c": 11.048}, "sites": [["Cu", "4a", 0, 0, 0], ["In", "4b", 0, 0, 0.5], ["S", "8d", 0.2185, 0.25, 0.125]], "relaxed_in": "revPBE+D3", "starting_structure": "a measured one from the Crystallography Open Database"}, "notes_on_the_results": {"notes": ["This tool's values are printed only as calculated, and are too unsure to count as results. In revPBE+D3 the least direct gap is only 0.15 eV, which is under the limit that we set for relying on the response to a field.", "Electronic permittivity ε∞, with the ions held: 11.98 in the plane of a and b and 11.51 along c, with a mean of 11.83. Well below the gap and above the vibrations, the mean gives a refractive index of 3.439, and the birefringence is 0.069, with the lower index for a field along c. In revPBE+D3, whose gaps are usually too narrow, the least direct gap is only 0.15 eV, so the index and the figures that follow from it may be too large. In our tests r²SCAN's ε∞ was 7% above measurement in GaAs, but 29% in Cu₂O, whose band edge has d states.", "Born charges in e, as means over directions: Cu +0.91, In +2.88, S −1.90 (principal values −2.87, −1.66 and −1.16).", "Static permittivity, with the ions free and the cell held: 14.5 in the plane of a and b and 14.9 along c, with a mean of 14.6. Of the 2.81 that the ions add to the mean, 1.17 comes from the vibration at 260 cm⁻¹ (kinetic energy 75% S, 14% Cu and 11% In), 0.76 from that at 251 cm⁻¹ (72% S and 21% Cu) and 0.36 from that at 306 cm⁻¹ (82% S and 12% In). The lowest vibration that adds 0.1 or more is at 74 cm⁻¹ (50% Cu, 36% In and 14% S), and adds 0.12. The polar vibrations' mean frequency, weighted by what each adds and taken over inverse squares, is 218 cm⁻¹.", "Optical vibrations at Γ, without the longitudinal shift, in cm⁻¹: 64* (×2), 74*, 80* (×2), 90, 150* (×2), 164, 251*, 260* (×2), 293, 294, 306* (×2), 315* (×2), 316, 325*, 330. Those marked * are infrared-active. The lowest one's kinetic energy is 53% Cu, 31% In and 16% S, and the highest one's 86% S and 11% In. With the field that a long polar wave brings, the highest frequency in any direction is 339 cm⁻¹."], "on_the_method": {"caveats": ["This tool's values are printed only as calculated, and are too unsure to count as results.", "In revPBE+D3, whose gaps are usually too narrow, the least direct gap is only 0.15 eV, so the index and the figures that follow from it may be too large."]}}, "run_times": {"this_calculation": ["Our DFT code, revPBE+D3 DFPT Γ-point phonons, permittivity and Born charges with their ground state (8 atoms, 245 k-points): 34 min on 16 vCPUs (Intel Xeon).", "Our DFT code, revPBE+D3 DFPT permittivity and Born charges with their ground state (8 atoms, 972 k-points, 9,600-point non-uniform k-mesh for the field's response in a reduced basis): 11 min on 32 vCPUs (AMD EPYC).", "Together these used 15 vCPU-hours."]}}